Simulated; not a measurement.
{"material": "amorphous SiO₂/largely crystalline HfO₂ with an oxide layer of 75% Mg and 25% La", "family": "dipole layers between amorphous silica and largely crystalline hafnia", "design": {"dopant": "La", "codopant": "Mg", "share": 75}, "added_cations_1e14_per_cm2": {"La": 1.81, "Mg": 5.44}, "method": "Learned potentials made this structure. NEP89 quenched the two films, and PET-MAD relaxed them, and then, with every mass set to 25 u, melted the middle of the stack at 5000 K, held it at 3200 K for 4.5 ps, cooled it to 1400 K in 9 ps and then to 100 K, and relaxed it. r²SCAN at 500 eV (PAW, Γ point, dipole correction) then relaxed it for up to 12 steps, towards 0.12 eV/Å. Atoms tagged 0 stayed where the potentials put them, and those tagged 2 moved as one body. The undoped stacks' and crystalline oxides' values were calculated beforehand in the DFT code, with the same PAW files. A threshold shift is the vacuum step of a blank, which is the same stack with a layer of HfO₂, less this stack's.", "check_against_measurements": "This method missed its check: for six elements, differences between mean shifts were 0.32 V off, where 0.25 was allowed and predicting no change gives 0.44. That supports a large change's direction, and not its size. The other quantities are unchecked.", "limits": "There is no silicon channel, gate metal or fixed charge, and the layer was put at the interface by hand. The potentials have no explicit long-range electrostatics. PET-MAD's energies favour large dipoles more than r²SCAN's do, so it probably exaggerates differences between layers. The slab's free faces can set its gap. The melt's height is fixed by an assumed volume for each oxide, which the added thickness mostly repeats.", "note": "This is one small glass. Its step scatters from glass to glass by 0.6 to 1.2 V, depending on the layer, so only the mean of many is a prediction. A state's shares are as the DFT code divides it among the atoms, and another division would give other shares.", "zero_of_the_shifts": "The blank only adds HfO₂ to HfO₂, which should shift nothing, yet its vacuum step lies 0.26 ± 0.05 V from that of the stack with no layer, for an unknown cause. So the zero of these shifts is unsure by about that much, and those from the blank were mostly more negative than the measured ones.", "threshold_shift_of_all_cells_V": {"mean": -0.414, "standard_error": 0.083, "cells": 127, "mean_from_the_stack_with_no_layer": -0.152}, "r2SCAN": {"vacuum_step_hafnia_less_silica_eV": 0.433, "slab_gap_eV": 3.057, "highest_filled_state_shares": {"Si": 0.03, "O": 0.94, "Hf": 0.02, "Mg": 0.01, "La": 0.0}, "lowest_empty_state_shares": {"Si": 0.4, "O": 0.58, "Hf": 0.0, "Mg": 0.02, "La": 0.0}, "threshold_shift_V": -1.394, "largest_force_left_eV_per_angstrom": 0.107, "dopants": {"La": {"effective_coordination_number": 5.33, "oxygen_bond_angstrom": 2.398, "share_of_its_oxygens_on_Si": 0.2, "share_of_its_oxygens_on_Hf": 0.9}, "Mg": {"effective_coordination_number": 4.15, "oxygen_bond_angstrom": 2.015, "share_of_its_oxygens_on_Si": 0.37, "share_of_its_oxygens_on_Hf": 0.68}}, "Si_O_Si_bridges": 43, "oxygens_on_one_Si": 9, "O_O_bonds": 0}, "structure_from_the_learned_potentials": {"cell_angstrom": [10.5, 10.5, 28.0], "elements": "Si O Si O O Si Si O Si O O O O Si O Si O O O O Si O Si O O Si Si Si O O O O Si O O Si O O O Si O O O Si O Si O O O O O O O Si Si O O O O O O O Si Si Si O Si O O Si O O Hf Hf Hf Hf Hf O O O Hf Hf O Hf Hf O O O O O O Hf O O O O O O Hf Hf O Hf O O O O O O Hf O O O Hf O Hf O Hf Hf O O O O O Hf O Hf O O O O O Hf Hf O Hf Hf O O O O O O O O O O O Mg O Mg Mg La O O Mg La O Mg Mg O O", "tags": "11110010100100000000010111100001010100101010001010110011000111111111001122212222211122112112121211111212111212122212112122121212122112212111212211111111111111111", "positions_angstrom": [[7.863, 5.141, 8.633], [5.664, 5.616, 11.244], [2.189, 2.638, 12.509], [9.668, 8.94, 9.629], [0.617, 8.298, 5.511], [5.634, 7.336, 8.192], [6.68, 4.333, 11.327], [6.863, 6.361, 8.642], [0.391, 6.174, 14.38], [8.092, 10.269, 7.588], [0.619, 5.64, 5.647], [4.9, 7.69, 9.578], [3.835, 1.949, 5.021], [0.667, 4.243, 6.477], [4.625, 6.351, 7.366], [8.202, 0.136, 5.993], [4.425, 3.103, 7.262], [7.179, 9.641, 5.181], [0.771, 4.534, 8.076], [8.822, 2.155, 8.222], [4.677, 1.736, 8.101], [7.738, 4.408, 10.08], [8.435, 2.931, 6.855], [5.387, 0.222, 11.176], [3.666, 2.033, 12.133], [6.079, 9.442, 11.932], [4.792, 1.734, 11.029], [1.352, 7.004, 6.107], [7.817, 1.752, 5.87], [5.42, 7.312, 5.02], [9.778, 3.491, 6.155], [1.763, 9.402, 10.109], [3.579, 0.453, 5.664], [9.757, 10.125, 12.024], [2.006, 3.444, 6.044], [4.726, 6.936, 11.016], [9.753, 10.49, 5.513], [1.272, 7.04, 7.741], [6.49, 9.897, 13.389], [5.799, 8.831, 5.586], [4.046, 1.856, 9.582], [2.869, 7.014, 5.559], [2.19, 2.491, 14.146], [7.788, 0.97, 8.636], [6.238, 1.427, 8.425], [0.658, 9.84, 6.009], [9.304, 5.933, 8.536], [2.009, 0.063, 5.454], [0.881, 6.022, 10.27], [0.725, 9.852, 7.618], [8.208, 0.6, 10.13], [7.429, 8.914, 11.134], [3.978, 0.544, 7.242], [3.627, 3.347, 5.867], [1.81, 5.734, 11.625], [1.037, 1.652, 11.963], [5.976, 8.555, 7.179], [4.214, 4.76, 5.268], [7.401, 4.099, 7.378], [3.22, 6.449, 11.261], [1.127, 6.426, 12.89], [2.046, 4.148, 11.898], [8.493, 4.37, 14.042], [0.417, 5.931, 8.745], [8.785, 9.737, 10.819], [5.925, 2.9, 11.189], [0.635, 9.26, 9.078], [0.513, 7.617, 15.155], [4.566, 9.791, 5.103], [4.319, 6.324, 5.763], [7.57, 4.444, 15.398], [5.144, 8.097, 12.072], [6.877, 4.381, 21.449], [9.465, 2.628, 22.547], [4.214, 9.63, 22.54], [2.617, 4.349, 17.629], [9.467, 9.627, 22.545], [8.318, 0.881, 22.973], [5.468, 6.129, 20.964], [2.746, 6.13, 21.16], [1.631, 4.381, 21.451], [5.171, 6.126, 18.776], [4.045, 5.722, 16.906], [10.481, 2.623, 18.815], [9.464, 6.126, 22.546], [5.508, 4.384, 22.924], [6.644, 7.828, 19.309], [1.406, 4.248, 19.336], [0.258, 7.883, 22.913], [6.662, 0.933, 19.295], [7.327, 8.02, 15.547], [1.631, 7.881, 21.443], [7.039, 0.906, 15.673], [8.316, 4.381, 22.975], [9.07, 2.657, 17.202], [0.257, 4.376, 22.921], [9.07, 6.166, 17.326], [1.355, 0.865, 19.292], [6.016, 9.672, 15.295], [2.34, 0.503, 14.819], [4.168, 7.952, 18.563], [6.88, 7.876, 21.445], [1.284, 2.717, 17.186], [2.744, 2.633, 21.163], [4.166, 0.75, 18.799], [2.337, 9.784, 13.419], [4.046, 4.401, 19.125], [0.219, 2.623, 20.965], [5.166, 2.635, 18.881], [7.998, 6.127, 21.153], [6.531, 9.62, 17.419], [5.465, 2.639, 20.964], [6.881, 0.881, 21.445], [2.744, 9.631, 21.152], [0.081, 9.653, 18.856], [5.507, 0.882, 22.912], [7.872, 0.966, 17.557], [5.249, 9.592, 18.949], [8.318, 7.874, 22.973], [9.365, 0.866, 19.014], [7.993, 2.632, 21.158], [3.067, 7.884, 22.97], [0.243, 0.726, 14.781], [4.214, 2.632, 22.55], [1.343, 8.033, 19.238], [1.628, 0.88, 21.446], [1.05, 4.915, 15.128], [3.067, 0.879, 22.971], [9.35, 7.975, 19.073], [0.216, 9.632, 20.96], [5.508, 7.881, 22.916], [7.919, 7.875, 17.593], [7.931, 4.403, 17.586], [3.067, 4.384, 22.98], [4.216, 6.131, 22.549], [10.496, 6.199, 18.853], [5.467, 9.626, 20.957], [1.434, 6.009, 17.522], [6.517, 2.712, 17.4], [6.619, 4.421, 19.269], [0.223, 6.126, 20.966], [9.223, 9.622, 17.126], [0.258, 0.876, 22.919], [7.99, 9.628, 21.163], [9.438, 3.074, 13.932], [9.332, 5.769, 13.976], [3.891, 2.714, 17.161], [10.374, 9.458, 15.535], [9.384, 4.377, 19.048], [9.914, 1.343, 13.127], [1.33, 10.16, 11.854], [5.892, 6.321, 15.117], [6.577, 6.149, 17.328], [4.626, 8.139, 15.387], [2.564, 1.138, 17.766], [2.638, 7.759, 16.645], [1.748, 10.068, 16.682], [5.36, 2.017, 15.949], [0.476, 3.008, 15.303], [4.32, 0.456, 15.442], [7.387, 4.429, 12.786]]}, "structure_after_r2SCAN": {"cell_angstrom": [10.5, 10.5, 28.0], "elements": "Si O Si O O Si Si O Si O O O O Si O Si O O O O Si O Si O O Si Si Si O O O O Si O O Si O O O Si O O O Si O Si O O O O O O O Si Si O O O O O O O Si Si Si O Si O O Si O O Hf Hf Hf Hf Hf O O O Hf Hf O Hf Hf O O O O O O Hf O O O O O O Hf Hf O Hf O O O O O O Hf O O O Hf O Hf O Hf Hf O O O O O Hf O Hf O O O O O Hf Hf O Hf Hf O O O O O O O O O O O Mg O Mg Mg La O O Mg La O Mg Mg O O", "tags": "11110010100100000000010111100001010100101010001010110011000111111111001122212222211122112112121211111212111212122212112122121212122112212111212211111111111111111", "positions_angstrom": [[7.854, 5.136, 8.63], [5.522, 5.572, 11.086], [2.138, 2.747, 12.452], [9.664, 9.004, 9.652], [0.617, 8.298, 5.511], [5.634, 7.336, 8.192], [6.583, 4.345, 11.267], [6.863, 6.361, 8.642], [0.261, 6.329, 14.301], [8.092, 10.269, 7.588], [0.619, 5.64, 5.647], [4.883, 7.731, 9.552], [3.835, 1.949, 5.021], [0.667, 4.243, 6.477], [4.625, 6.351, 7.366], [8.202, 0.136, 5.993], [4.425, 3.103, 7.262], [7.179, 9.641, 5.181], [0.771, 4.534, 8.076], [8.822, 2.155, 8.222], [4.677, 1.736, 8.101], [7.685, 4.386, 10.057], [8.435, 2.931, 6.855], [5.293, 0.198, 11.086], [3.597, 2.066, 12.092], [6.047, 9.471, 11.883], [4.732, 1.733, 11.013], [1.352, 7.004, 6.107], [7.817, 1.752, 5.87], [5.42, 7.312, 5.02], [9.778, 3.491, 6.155], [1.745, 9.597, 10.132], [3.579, 0.453, 5.664], [9.713, 10.195, 12.051], [2.006, 3.444, 6.044], [4.684, 6.964, 10.983], [9.753, 10.49, 5.513], [1.272, 7.04, 7.741], [6.461, 10.041, 13.287], [5.799, 8.831, 5.586], [4.015, 1.893, 9.555], [2.869, 7.014, 5.559], [2.143, 2.685, 14.08], [7.788, 0.97, 8.636], [6.238, 1.427, 8.425], [0.658, 9.84, 6.009], [9.294, 5.914, 8.509], [2.009, 0.063, 5.454], [0.845, 6.092, 10.241], [0.725, 9.852, 7.618], [8.189, 0.63, 10.137], [7.407, 8.933, 11.105], [3.978, 0.544, 7.242], [3.627, 3.347, 5.867], [1.764, 5.832, 11.596], [0.972, 1.776, 11.909], [5.976, 8.555, 7.179], [4.214, 4.76, 5.268], [7.401, 4.099, 7.378], [3.157, 6.586, 11.253], [1.061, 6.531, 12.834], [2.049, 4.251, 11.82], [8.405, 4.548, 13.923], [0.407, 5.943, 8.723], [8.759, 9.775, 10.848], [5.894, 2.872, 11.193], [0.617, 9.384, 9.121], [0.413, 7.778, 15.043], [4.566, 9.791, 5.103], [4.319, 6.324, 5.763], [7.509, 4.628, 15.289], [5.179, 8.08, 12.056], [6.917, 4.614, 21.305], [9.505, 2.861, 22.403], [4.254, 9.863, 22.396], [2.647, 4.558, 17.5], [9.507, 9.86, 22.401], [8.358, 1.114, 22.829], [5.508, 6.362, 20.82], [2.786, 6.363, 21.016], [1.671, 4.614, 21.307], [5.19, 6.358, 18.664], [4.051, 5.943, 16.742], [10.524, 2.843, 18.68], [9.504, 6.36, 22.403], [5.548, 4.617, 22.78], [6.666, 8.067, 19.168], [1.448, 4.451, 19.194], [0.298, 8.116, 22.769], [6.702, 1.156, 19.153], [7.302, 8.246, 15.429], [1.671, 8.114, 21.3], [7.057, 1.119, 15.514], [8.356, 4.614, 22.831], [9.142, 2.887, 17.012], [0.297, 4.609, 22.777], [9.08, 6.391, 17.185], [1.385, 1.093, 19.163], [5.997, 9.882, 15.208], [2.316, 0.712, 14.78], [4.194, 8.178, 18.429], [6.92, 8.109, 21.301], [1.345, 2.901, 17.063], [2.784, 2.866, 21.019], [4.203, 0.986, 18.688], [2.303, 9.918, 13.449], [4.08, 4.638, 18.992], [0.259, 2.856, 20.821], [5.218, 2.869, 18.752], [8.038, 6.36, 21.009], [6.542, 9.86, 17.287], [5.505, 2.872, 20.82], [6.921, 1.114, 21.301], [2.784, 9.864, 21.008], [0.111, 9.885, 18.704], [5.547, 1.115, 22.768], [7.911, 1.182, 17.407], [5.27, 9.823, 18.826], [8.358, 8.107, 22.829], [9.396, 1.101, 18.854], [8.033, 2.865, 21.015], [3.107, 8.117, 22.826], [0.201, 0.938, 14.697], [4.254, 2.865, 22.406], [1.369, 8.258, 19.057], [1.668, 1.113, 21.302], [0.84, 5.045, 15.053], [3.107, 1.112, 22.827], [9.374, 8.206, 18.925], [0.256, 9.865, 20.816], [5.548, 8.114, 22.772], [7.928, 8.094, 17.457], [7.963, 4.623, 17.458], [3.107, 4.617, 22.836], [4.256, 6.364, 22.405], [10.506, 6.43, 18.71], [5.507, 9.859, 20.813], [1.437, 6.198, 17.375], [6.579, 2.918, 17.275], [6.653, 4.643, 19.128], [0.263, 6.359, 20.822], [9.215, 9.844, 16.989], [0.298, 1.109, 22.775], [8.03, 9.861, 21.019], [9.342, 3.254, 13.787], [9.209, 5.965, 13.806], [3.955, 2.953, 17.033], [10.327, 9.635, 15.383], [9.417, 4.595, 18.899], [9.829, 1.51, 13.056], [1.275, 10.283, 11.904], [5.815, 6.521, 15.033], [6.594, 6.366, 17.215], [4.59, 8.387, 15.274], [2.612, 1.362, 17.661], [2.618, 7.978, 16.566], [1.713, 10.273, 16.604], [5.412, 2.262, 15.81], [0.326, 3.138, 15.272], [4.305, 0.703, 15.364], [7.251, 4.571, 12.715]]}, "run_times": ["melt and quench of 2 cells with the learned potential PET-MAD, 64 runs (161 atoms): 1,964 to 5,217 s each on 4 vCPUs (AMD EPYC, Intel Xeon).", "r²SCAN relaxation, 127 runs (161 atoms): 102 to 968 s each on 16 vCPUs (AMD EPYC, Intel Xeon).", "HSE06 single point, 4 runs (161 atoms): 380 to 702 s each on 16 vCPUs (AMD EPYC, Intel Xeon)."]}